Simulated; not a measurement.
{"formula": "Ba0.65Sr0.35MoO4", "space_group": "I4_1/a", "property": "random alloy", "of": {"alloy": "Ba1-xSrxMoO4", "x": 0.35}, "method": {"name": "r²SCAN on a special quasirandom cell of 120 atoms, at 0 K and without the entropy of mixing; the gap is HSE06's without spin–orbit coupling, self-consistent on one k-point, plus what a dense mesh adds in the end members, and with degenerate band edges averaged", "program": "The DFT code, and icet 4.0 for the arrangement", "known_error": "In our tests on 35 oxides of early transition metals to which it gave over 4 eV, HSE06's gap was always wider than the measured one, mostly an edge of absorption, by 1.0 eV on average; in 15 alloys, mostly of tetrahedral semiconductors, its bowing was 0.2 eV off on average."}, "notes": ["A point with no name holds a band edge of an end member, and in the alloy may lie on a valley's slope.", "In our tests two codes' mixing energies differed by up to 1.3 meV per atom, which here would be 0.03 eV in the interaction parameter.", "The distances are means over each shared site's 8 nearest atoms.", "The formation energy is relative to bcc Ba, fcc Sr (ferromagnetic in r²SCAN, unlike the real metal; the moments lower that metal by about 8 meV per Sr atom), bcc Mo and O₂ molecules.", "Coordinates of k are in the reciprocal axes of the conventional cell."], "structure": {"origin_choice": 2, "cell": {"a": 5.544, "c": 12.494}, "sites": [[{"Ba": 0.65, "Sr": 0.35}, "4a", 0, 0.25, 0.125], ["Mo", "4b", 0, 0.25, 0.625], ["O", "16f", 0.1271, 0.0168, 0.7038]], "relaxed_in": "r²SCAN", "starting_structure": "one between the relaxed BaMoO4 and SrMoO4, both begun in the structure of BaMoO4, which is a measured one from the Crystallography Open Database"}, "values": {"band_gap_eV": 5.45, "band_gap_with_spin_orbit_eV": 5.45, "gap_type": "direct", "valence_top_at": "Γ", "conduction_bottom_at": "Γ", "gaps_to_the_conduction_edge_at_other_points_eV": {"near k = (0.38, 0.36, 1)": 5.62}, "bowing_at_this_x_eV": 0.07, "end_members_gaps_in_this_structure_eV": {"BaMoO4": 5.59, "SrMoO4": 5.25}, "mixing_energy_meV_per_atom": 6.0, "interaction_parameter_eV_per_shared_site": 0.157, "formation_energy_eV_per_atom": -2.759, "density_g_per_cm3": 4.84, "volume_Å3_per_atom": 16.0, "volume_above_vegards_law_percent": 0.0, "mean_nearest_neighbour_distances_Å": {"Ba–O": 2.75, "Sr–O": 2.64}}, "ground_state": {"method": "r²SCAN", "program": "dft", "energy_above_hull_meV_per_atom": 6}, "notes_on_the_results": {"notes": ["The structure is the supercell's average, in BaMoO4's symmetry, and the atoms lie up to 0.16 Å from its sites. A learned potential took the relaxation's first steps, and DFT finished it."]}, "run_times": {"this_property": ["r²SCAN single point, 2 runs (12 atoms): 10 s (4×4×4 k-mesh, spin-polarised) and 10 s (200 k-points) on 4 vCPUs (Intel Xeon).", "r²SCAN relaxation (12 atoms, 4×4×4 k-mesh, 5 steps): 11 s on 4 vCPUs (Intel Xeon).", "r²SCAN single point with band energies, 2 runs (12 atoms, 4×4×4 k-mesh): 8 s (bands at 3 k-points) and 12 s (bands at 44 k-points) on 4 vCPUs (Intel Xeon).", "The learned potential PET-MAD, first guess at the structure, which DFT may not use (12 atoms): 14 s on 4 vCPUs (AMD EPYC).", "r²SCAN single point, 4 runs (12 atoms): from 8 s (200 k-points) to 10 s (80 k-points) on 4 vCPUs (AMD EPYC), summing to 38 s.", "r²SCAN relaxation (12 atoms, 75 k-points, 5 steps): 9 s on 4 vCPUs (AMD EPYC).", "r²SCAN relaxation (120 atoms, 2×2×2 k-mesh, 4 steps): 99 s on 16 vCPUs (AMD EPYC).", "r²SCAN single point with band energies, 4 runs (12 atoms): from 5 s (10 k-points, bands at 2 k-points) to 11 s (75 k-points, bands at 49 k-points) on 4 vCPUs (AMD EPYC), summing to 29 s.", "r²SCAN single point with band energies (120 atoms, 1 k-point, bands at 5 k-points): 46 s on 16 vCPUs (AMD EPYC).", "The learned potential PET-MAD, relaxations of the shaken end members, with the choice of their supercell (120 atoms): 62 s on 4 vCPUs (AMD EPYC).", "HSE06 single point with band energies, 4 runs (12 atoms, bands at 2 k-points): from 11 s to 23 s (both of those: 32 k-points) on 16 vCPUs (AMD EPYC), summing to 66 s.", "icet and the learned potential PET-MAD, search for a special quasirandom structure, and its relaxation to start DFT from (120 atoms): 80 s on 4 vCPUs (AMD EPYC).", "r²SCAN+SOC single point with band energies, 2 runs (12 atoms, 10 k-points, bands at 2 k-points): 10 to 11 s each on 4 vCPUs (AMD EPYC).", "HSE06 single point with unfolded bands (120 atoms, 1 k-point, bands at 2 k-points): 44 min on 16 vCPUs (AMD EPYC).", "Together these used 13 vCPU-hours.", "Its runs, timed or not, include those on its pure end members."]}}